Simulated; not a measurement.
{"formula": "SrLa3Al8", "space_group": "P3m1", "property": "Bader charges", "method": {"name": "r²SCAN, with Bader's analysis of the density", "program": "our DFT code", "known_error": "In our tests on over 100 crystals, our DFT code's and VASP's mean charges of an element differed by 0.01 e in the median, and by about 0.3 e at most, in perchlorates, where our DFT code's match a calculation with all the electrons."}, "notes": ["Sites are numbered by element in the order of the structure's list, and are given only where an element's atoms differ by 0.05 e or more.", "A Bader charge is not an oxidation state: in a salt it's usually smaller, and in an alloy it also counts how the atoms share the space.", "Our own script averages the atoms' charges, and gives any maximum of the density on a bond between two like atoms of a non-metal or metalloid to those atoms.", "Electrons between the atoms, as in an electride, count as an atom's unless the density has a maximum there."], "caution": "The crystal's structure or ground state is in some doubt; see the notes after the results.", "structure": {"cell": {"a": 5.781, "c": 9.423}, "sites": [["Sr", "1a", 0, 0, 0], ["La", "1a", 0, 0, 0.3642], ["La", "1b", "1/3", "2/3", 0.5055], ["La", "1b", "1/3", "2/3", 0.8642], ["Al", "1c", "2/3", "1/3", 0.4308], ["Al", "1c", "2/3", "1/3", 0.9332], ["Al", "3d", 0.4957, 0.5043, 0.1859], ["Al", "3d", 0.8365, 0.1635, 0.6798]], "relaxed_in": "r²SCAN", "starting_structure": "a calculated one from the Alexandria database"}, "values": {"mean_charges_e": {"Sr": 1.19, "La": 1.1, "Al": -0.56}, "charges_of_unlike_sites_e": {"Al1": -0.41, "Al2": -0.53, "Al3": -0.6, "Al4": -0.58}, "mean_basin_volumes_Å3": {"Sr": 18.7, "La": 24.0, "Al": 22.8}}, "ground_state": {"method": "r²SCAN", "program": "our DFT code", "energy_above_hull_meV_per_atom": 33, "magnetic_order": "none"}, "notes_on_the_results": {"notes": ["The remaining notes are on the crystal's structure and ground state.", "Another structure of this formula, one from Alexandria in space group R3m, lies 26 meV per atom below the crystal."]}, "run_times": {"this_property": ["Our DFT code, r²SCAN single point with Bader charges (12 atoms, 450 k-points): 7 s on 16 vCPUs (AMD EPYC)."]}}